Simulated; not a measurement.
{"formula": "MgCo2NiC", "space_group": "P4/mmm", "property": "magnetic ordering temperature, exchange couplings and magnons", "method": {"name": "r²SCAN linear response, with a classical Monte Carlo", "program": "The DFT code and UppASD 6.0.2"}, "notes": ["The spins are turned slightly, with all the electrons free to relax, and the energy is mapped on E = −Σ J e·e over pairs of unit vectors, so a positive J favours parallel spins.", "The response is on a k-mesh of 1,458 points, with 62 empty bands and a smearing of 0.1 eV.", "The model leaves out anisotropy, which can hold a collinear order against a small gain.", "The Curie–Weiss temperature is much rougher than an ordering temperature, and can have the wrong sign where couplings compete.", "A coupling's neighbours are the number of such pairs that an atom of its first site has, on average.", "The remaining notes are on the crystal's structure and ground state.", "r²SCAN puts the magnetic metals Cr, Fe and Co too low in energy beside many of their compounds, so one that has been made can seem unstable, most of all where that element is among its competing phases.", "r²SCAN can give a metal moments that are too large, or that the real one lacks, and can choose the wrong order."], "caution": "Some of these results are doubtful; see the notes after them.", "values": {"neel_temperature_K": null, "mean_field_temperature_K": null, "curie_weiss_temperature_K": 1040, "model_keeps_the_order": false, "magnon_bandwidth_meV": null, "mean_spins_with_what_they_induce_μB": {"Co": 1.49}, "chief_couplings": [{"pair": "Co–Co", "distance_Å": 2.68, "neighbours": 4, "spins": "opposed", "J_meV": 13.4}, {"pair": "Co–Co", "distance_Å": 3.79, "neighbours": 6, "spins": "parallel", "J_meV": 22.6}, {"pair": "Co–Co", "distance_Å": 4.65, "neighbours": 8, "spins": "opposed", "J_meV": -5.5}, {"pair": "Co–Co", "distance_Å": 5.36, "neighbours": 4, "spins": "parallel", "J_meV": 15.1}, {"pair": "Co–Co", "distance_Å": 5.36, "neighbours": 4, "spins": "parallel", "J_meV": -4.0}, {"pair": "Co–Co", "distance_Å": 5.36, "neighbours": 4, "spins": "parallel", "J_meV": 0.4}, {"pair": "Co–Co", "distance_Å": 5.99, "neighbours": 8, "spins": "opposed", "J_meV": 5.9}, {"pair": "Co–Co", "distance_Å": 7.57, "neighbours": 4, "spins": "parallel", "J_meV": 3.8}]}, "structure": {"cell": {"a": 3.786, "c": 3.8}, "sites": [["Mg", "1a", 0, 0, 0], ["Co", "2e", 0, 0.5, 0.5], ["Ni", "1c", 0.5, 0.5, 0], ["C", "1d", 0.5, 0.5, 0.5]], "relaxed_in": "r²SCAN", "starting_structure": "a calculated one from the Alexandria database"}, "ground_state": {"method": "r²SCAN", "program": "dft", "energy_above_hull_meV_per_atom": 37, "magnetic_order": "antiferromagnetic"}, "notes_on_the_results": {"notes": ["With all its spins parallel, the crystal lies 27 meV per spin above this order in r²SCAN, which is far more than in the model. So its spins don't follow the model, and none of these values can be relied on.", "In this calculation it is a metal.", "All of one atom's couplings add up to: Co +141 meV. In such a sum each counts as positive where it favours this order. The model fades them out between 7 and 14 Å, and each sum is of the faded ones, though the chief couplings are given whole. In the model, parallel spins lie 64 meV per spin below this order, with the structure held.", "Cooled in UppASD, the model ends in another collinear order, 64 meV per spin below this order. That gain is 47.3% of the cooled state's energy. In that state the Co–Co pairs at 2.68 Å that are opposed in this order have a mean cosine of +1.00, and the Co–Co pairs at 5.99 Å that are opposed in this order have a mean cosine of +1.00.", "In a classical Monte Carlo (UppASD) the cooled state orders at 897 K, against 1040 K in mean field. Since that state isn't the collinear order that was calculated, neither of its temperatures is given as a value. Couplings from small turns may not hold so far from the calculated order, so they suggest only that turning some spins would lower it."]}, "run_times": {"this_property": ["r²SCAN single point (5 atoms, 250 k-points, spin-polarised, light settings): 6 s on 4 vCPUs (AMD EPYC).", "r²SCAN single point with exchange couplings (5 atoms, 1,458 k-points, spin-polarised): 12 min on 16 vCPUs (AMD EPYC).", "UppASD, classical Heisenberg Monte Carlo temperature scan with the model's ground state (2 spins and 430 couplings per cell, supercells of some thousands of spins): 67 s on 16 vCPUs (AMD EPYC).", "Together these used 3.5 vCPU-hours."]}}